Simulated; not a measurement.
{"formula": "FeCoP", "space_group": "P-62m", "property": "plasma frequency and Fermi velocity", "method": {"name": "r²SCAN", "program": "The DFT code and BoltzTraP2 26.3.1", "known_error": "In our tests on 28 metals, its plasma frequencies missed the measured ones by 13% in the median and were mostly too high, most of all in the magnets Fe and FeSn, at 1.7 and 2.6 times the measured."}, "notes": ["BoltzTraP2 interpolated the bands from 190 irreducible k-points. The sums over the Fermi surface are at 300 K, without spin–orbit coupling. The plasma frequency is Drude's, unscreened. All electrons are taken to have one mean free path λ, which isn't calculated. Correlations that make electrons heavier are left out.", "These are the figures of the magnetic order that is given, and can change much with that order.", "The remaining notes are on the crystal's structure and ground state.", "r²SCAN puts the magnetic metals Cr, Fe and Co too low in energy beside many of their compounds, so one that has been made can seem unstable, most of all where that element is among its competing phases.", "r²SCAN can give a metal moments that are too large, or that the real one lacks, and can choose the wrong order."], "caution": "The crystal's structure or ground state is in some doubt; see the notes after the results.", "structure": {"cell": {"a": 5.68, "c": 3.444}, "sites": [["Fe", "3f", 0.2573, 0, 0], ["Co", "3g", 0.5976, 0, 0.5], ["P", "1b", 0, 0, 0.5], ["P", "2c", "1/3", "2/3", 0]], "relaxed_in": "r²SCAN", "starting_structure": "a calculated one from the Open Quantum Materials Database"}, "values": {"plasma_frequency_eV": 1.78, "rms_fermi_velocity_1e5_m_per_s": 2.96, "resistivity_times_mean_free_path_1e-16_ohm_m2": 57.9, "lowest_plasma_frequency_eV": 1.39, "highest_plasma_frequency_eV": 1.94, "resistivity_times_mean_free_path_along_best_axis_1e-16_ohm_m2": 51.2, "resistivity_times_mean_free_path_along_worst_axis_1e-16_ohm_m2": 78.6, "spin_polarisation_of_current_percent": 34}, "ground_state": {"method": "r²SCAN", "program": "dft", "energy_above_hull_meV_per_atom": 126, "magnetic_order": "ferromagnetic"}, "notes_on_the_results": {"notes": ["The plasma frequency is 1.94 eV in the ab plane and 1.39 along c, with a root mean square of 1.78.", "The resistivity times λ is 51.2 × 10⁻¹⁶ Ω m² in the ab plane and 78.6 along c, with a harmonic mean of 57.9.", "The mean plasma frequency is 1.45 eV for the majority spin and 1.02 eV for the minority spin, which add in squares. In these sums the two spins have 0.04 and 0.10 states per eV and atom, with root-mean-square velocities of 4.48 and 2.02 × 10⁵ m/s. With one relaxation time, the current's spin polarisation is 34%, in favour of the majority spin.", "The remaining notes are on the crystal's structure and ground state.", "The crystal lies 126 meV per atom above another structure of this formula, one from the Materials Project in space group Pnma."]}, "run_times": {"this_property": ["r²SCAN single point with band energies, 3 runs (9 atoms, 1,134 k-points, spin-polarised): from 12 s (bands at 80 k-points) to 59 s (bands at 320 k-points) on 16 vCPUs, summing to 85 s.", "BoltzTraP2, band interpolation and Boltzmann transport, 2 runs (9 atoms, 10 bands): 6 s (190 irreducible k-points) and 7 s (80 irreducible k-points) on 4 vCPUs (AMD EPYC).", "Together these used 24 vCPU-minutes."]}}